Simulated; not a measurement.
{"material": "amorphous SiO₂/largely crystalline HfO₂ with an oxide layer of 75% U and 25% Te", "family": "dipole layers between amorphous silica and largely crystalline hafnia", "design": {"dopant": "Te", "codopant": "U", "share": 75}, "added_cations_1e14_per_cm2": {"Te": 1.81, "U": 5.44}, "method": "Learned potentials made this structure. NEP89 quenched the two films, and PET-MAD relaxed them, and then, with every mass set to 25 u, melted the middle of the stack at 5000 K, held it at 3200 K for 4.5 ps, cooled it to 1400 K in 9 ps and then to 100 K, and relaxed it. r²SCAN at 500 eV (PAW, Γ point, dipole correction) then relaxed it for up to 12 steps, towards 0.12 eV/Å. Atoms tagged 0 stayed where the potentials put them, and those tagged 2 moved as one body. The undoped stacks' and crystalline oxides' values were calculated beforehand in the DFT code, with the same PAW files. A threshold shift is the vacuum step of a blank, which is the same stack with a layer of HfO₂, less this stack's.", "check_against_measurements": "This method missed its check: for six elements, differences between mean shifts were 0.32 V off, where 0.25 was allowed and predicting no change gives 0.44. That supports a large change's direction, and not its size. The other quantities are unchecked. No measured shift was compared for Te. No measured shift was compared for U.", "limits": "There is no silicon channel, gate metal or fixed charge, and the layer was put at the interface by hand. The potentials have no explicit long-range electrostatics. PET-MAD's energies favour large dipoles more than r²SCAN's do, so it probably exaggerates differences between layers. The slab's free faces can set its gap. The melt's height is fixed by an assumed volume for each oxide, which the added thickness mostly repeats.", "note": "This is one small glass. Its step scatters from glass to glass by 0.6 to 1.2 V, depending on the layer, so only the mean of many is a prediction. A state's shares are as the DFT code divides it among the atoms, and another division would give other shares.", "zero_of_the_shifts": "The blank only adds HfO₂ to HfO₂, which should shift nothing, yet its vacuum step lies 0.26 ± 0.05 V from that of the stack with no layer, for an unknown cause. So the zero of these shifts is unsure by about that much, and those from the blank were mostly more negative than the measured ones.", "threshold_shift_of_all_cells_V": {"mean": -0.305, "standard_error": 0.071, "cells": 121, "mean_from_the_stack_with_no_layer": -0.029}, "r2SCAN": {"vacuum_step_hafnia_less_silica_eV": -1.631, "slab_gap_eV": 1.599, "highest_filled_state_shares": {"O": 0.72, "Si": 0.02, "Hf": 0.0, "Te": 0.0, "U": 0.25}, "lowest_empty_state_shares": {"O": 0.11, "Si": 0.0, "Hf": 0.0, "Te": 0.0, "U": 0.89}, "threshold_shift_V": 0.604, "largest_force_left_eV_per_angstrom": 1.062, "dopants": {"Te": {"effective_coordination_number": 3.98, "oxygen_bond_angstrom": 1.993, "share_of_its_oxygens_on_Si": 0.0, "share_of_its_oxygens_on_Hf": 0.88}, "U": {"effective_coordination_number": 4.45, "oxygen_bond_angstrom": 2.007, "share_of_its_oxygens_on_Si": 0.27, "share_of_its_oxygens_on_Hf": 0.38}}, "Si_O_Si_bridges": 43, "oxygens_on_one_Si": 10, "O_O_bonds": 0}, "structure_from_the_learned_potentials": {"cell_angstrom": [10.5, 10.5, 30.0], "elements": "O Si O Si O O O O O O Si O Si O O O O Si O Si O O O Si O O Si O O O O Si Si Si O O Si O Si O O O O O O O Si Si Si O Si O Si Si O Si O O O O Si O Si Si O O O O O O Si O O Hf O O O O O O O Hf O O Hf O O Hf Hf Hf Hf O O O O O Hf O O O O O Hf O Hf Hf Hf O Hf O Hf Hf O O O Hf O Hf Hf O O O O Hf O O O O O O Hf O O Hf O O Hf O O Hf Hf O O O Te U O O Te O O U O O O O O O U U O O O O O O O O O O O O U U", "tags": "100011000101101101011011100110011111000111001110001001111000010000000100112112122211122211122211212112212121122112112112212212222112221121122211111111111111111111111111111111", "positions_angstrom": [[0.807, 3.016, 10.226], [8.499, 0.38, 6.226], [6.005, 5.307, 7.819], [9.253, 5.872, 6.762], [5.306, 2.057, 11.328], [6.889, 3.606, 9.775], [2.183, 1.842, 8.007], [8.112, 10.235, 7.67], [0.698, 2.908, 6.087], [6.456, 9.071, 9.338], [9.8, 2.844, 6.934], [10.088, 5.567, 10.033], [0.953, 1.783, 9.157], [5.594, 0.103, 7.2], [2.115, 5.18, 10.085], [7.942, 1.956, 11.567], [1.512, 9.627, 7.676], [7.121, 8.541, 10.743], [10.091, 1.973, 8.27], [9.548, 7.036, 9.576], [4.408, 4.241, 9.532], [7.318, 10.379, 5.214], [6.677, 1.108, 9.383], [3.579, 4.968, 10.709], [6.918, 8.675, 14.599], [7.854, 5.862, 5.929], [1.434, 7.113, 5.912], [7.748, 9.842, 11.527], [2.603, 8.657, 9.658], [1.994, 0.681, 5.647], [9.397, 4.352, 7.3], [1.22, 9.277, 10.334], [7.952, 0.606, 12.474], [6.552, 2.217, 14.574], [1.294, 9.08, 11.931], [9.326, 0.516, 13.308], [5.011, 2.874, 6.012], [5.503, 6.865, 5.711], [4.252, 7.87, 5.719], [8.255, 7.443, 10.426], [10.116, 8.376, 14.04], [1.011, 0.378, 9.999], [9.069, 6.907, 8.025], [4.816, 9.271, 5.003], [0.061, 8.294, 9.763], [1.986, 7.263, 13.739], [4.475, 2.706, 12.553], [2.5, 8.381, 8.068], [2.096, 2.129, 6.403], [8.59, 2.023, 6.204], [1.138, 8.652, 13.487], [5.71, 4.23, 5.43], [5.738, 3.947, 8.695], [0.733, 4.602, 10.676], [3.583, 3.927, 11.994], [6.72, 2.189, 10.54], [5.186, 5.692, 13.573], [1.685, 7.072, 7.532], [0.053, 6.23, 5.794], [9.991, 10.393, 5.92], [1.025, 9.971, 6.146], [0.696, 4.789, 12.283], [6.66, 10.376, 8.382], [6.28, 5.552, 6.218], [3.852, 8.416, 7.186], [5.303, 1.534, 5.13], [3.381, 3.003, 5.977], [5.571, 2.79, 7.556], [1.128, 8.597, 5.317], [3.487, 1.608, 13.283], [5.718, 0.02, 5.577], [2.946, 6.941, 5.226], [6.151, 0.686, 18.999], [9.667, 1.384, 20.844], [6.427, 9.26, 23.177], [5.315, 7.952, 20.051], [10.232, 3.265, 20.264], [6.425, 4.013, 23.178], [8.227, 5.259, 21.282], [8.178, 3.687, 24.989], [8.177, 8.939, 24.99], [4.675, 5.128, 23.472], [4.759, 10.447, 21.227], [7.856, 2.569, 20.429], [9.857, 6.99, 20.83], [9.926, 9.261, 23.173], [1.184, 1.245, 24.937], [8.176, 10.376, 23.464], [8.546, 4.138, 19.385], [3.135, 1.404, 20.88], [1.254, 4.226, 19.294], [9.929, 1.287, 22.982], [4.678, 1.245, 24.936], [2.923, 4.014, 23.179], [2.446, 1.656, 16.882], [2.558, 5.812, 19.03], [4.678, 10.375, 23.464], [3.247, 8.297, 18.111], [1.174, 3.685, 24.997], [10.244, 8.086, 18.976], [5.559, 3.15, 13.696], [6.426, 6.538, 22.987], [2.926, 7.791, 24.568], [8.117, 7.853, 20.865], [2.926, 2.538, 24.564], [4.764, 9.556, 19.127], [9.927, 2.541, 24.565], [7.972, 7.5, 17.16], [7.091, 1.564, 17.421], [1.172, 8.938, 24.991], [1.176, 5.126, 23.471], [1.036, 9.582, 19.664], [2.38, 2.748, 19.736], [2.929, 1.291, 22.976], [4.841, 5.851, 17.786], [6.327, 1.4, 20.928], [4.672, 3.685, 24.992], [9.742, 3.409, 16.231], [1.283, 5.262, 14.096], [9.929, 4.01, 23.178], [8.169, 1.248, 24.934], [4.587, 5.581, 21.297], [1.182, 6.498, 24.94], [1.175, 10.377, 23.463], [1.414, 10.04, 14.368], [2.931, 6.541, 22.984], [2.925, 9.266, 23.182], [9.926, 6.537, 22.987], [8.178, 6.497, 24.942], [4.467, 7.664, 15.435], [6.58, 6.632, 20.822], [6.424, 1.288, 22.978], [4.678, 8.935, 24.99], [6.427, 7.789, 24.569], [1.451, 5.422, 21.275], [2.915, 10.423, 19.412], [9.927, 7.793, 24.566], [0.984, 8.194, 21.121], [4.763, 2.546, 21.038], [6.424, 2.54, 24.562], [8.178, 5.127, 23.469], [4.676, 6.494, 24.946], [10.088, 0.308, 19.287], [7.023, 5.634, 19.058], [6.538, 5.201, 17.191], [9.711, 7.021, 17.207], [0.05, 1.622, 15.576], [1.847, 3.343, 14.48], [2.98, 6.61, 20.844], [10.161, 5.135, 15.13], [10.279, 9.263, 16.686], [5.532, 9.606, 15.317], [4.296, 9.133, 13.168], [3.801, 10.319, 15.628], [4.005, 6.403, 11.243], [1.016, 6.9, 16.753], [6.793, 0.857, 13.631], [6.334, 3.447, 17.879], [2.514, 1.567, 15.102], [3.224, 6.77, 16.939], [0.706, 3.913, 17.45], [5.706, 1.587, 15.83], [7.84, 2.905, 15.242], [5.649, 9.362, 17.325], [2.883, 5.432, 15.64], [8.64, 4.924, 17.299], [8.109, 0.224, 21.415], [6.144, 7.831, 11.761], [8.796, 2.493, 17.875], [7.961, 0.196, 16.194], [10.005, 5.648, 19.293], [1.138, 0.418, 21.32], [9.738, 10.224, 15.152], [4.603, 7.301, 13.089]]}, "structure_after_r2SCAN": {"cell_angstrom": [10.5, 10.5, 30.0], "elements": "O Si O Si O O O O O O Si O Si O O O O Si O Si O O O Si O O Si O O O O Si Si Si O O Si O Si O O O O O O O Si Si Si O Si O Si Si O Si O O O O Si O Si Si O O O O O O Si O O Hf O O O O O O O Hf O O Hf O O Hf Hf Hf Hf O O O O O Hf O O O O O Hf O Hf Hf Hf O Hf O Hf Hf O O O Hf O Hf Hf O O O O Hf O O O O O O Hf O O Hf O O Hf O O Hf Hf O O O Te U O O Te O O U O O O O O O U U O O O O O O O O O O O O U U", "tags": "100011000101101101011011100110011111000111001110001001111000010000000100112112122211122211122211212112212121122112112112212212222112221121122211111111111111111111111111111111", "positions_angstrom": [[0.859, 3.033, 10.207], [8.499, 0.38, 6.226], [6.005, 5.307, 7.819], [9.253, 5.872, 6.762], [5.441, 2.121, 11.44], [6.923, 3.615, 9.741], [2.183, 1.842, 8.007], [8.112, 10.235, 7.67], [0.698, 2.908, 6.087], [6.494, 9.05, 9.319], [9.8, 2.844, 6.934], [10.168, 5.576, 10.051], [0.961, 1.792, 9.146], [5.594, 0.103, 7.2], [2.191, 5.206, 10.296], [8.108, 1.989, 11.434], [1.512, 9.627, 7.676], [7.235, 8.581, 10.698], [10.091, 1.973, 8.27], [9.582, 7.017, 9.572], [4.403, 4.146, 9.562], [7.318, 10.379, 5.214], [6.622, 1.091, 9.413], [3.694, 4.931, 10.776], [7.14, 8.77, 14.622], [7.854, 5.862, 5.929], [1.434, 7.113, 5.912], [8.001, 9.87, 11.375], [2.641, 8.659, 9.638], [1.994, 0.681, 5.647], [9.397, 4.352, 7.3], [1.256, 9.288, 10.28], [8.203, 0.639, 12.318], [6.829, 2.105, 14.55], [1.481, 9.081, 11.854], [9.563, 0.486, 13.187], [5.011, 2.874, 6.012], [5.503, 6.865, 5.711], [4.252, 7.87, 5.719], [8.278, 7.386, 10.43], [10.164, 8.265, 13.648], [1.014, 0.384, 9.986], [9.069, 6.907, 8.025], [4.816, 9.271, 5.003], [0.077, 8.294, 9.77], [2.069, 7.093, 13.596], [4.64, 2.737, 12.706], [2.5, 8.381, 8.068], [2.096, 2.129, 6.403], [8.59, 2.023, 6.204], [1.257, 8.477, 13.316], [5.71, 4.23, 5.43], [5.738, 3.947, 8.695], [0.772, 4.588, 10.734], [3.748, 3.99, 12.151], [6.782, 2.209, 10.527], [5.627, 5.692, 13.439], [1.685, 7.072, 7.532], [0.053, 6.23, 5.794], [9.991, 10.393, 5.92], [1.025, 9.971, 6.146], [0.672, 4.679, 12.352], [6.66, 10.376, 8.382], [6.28, 5.552, 6.218], [3.852, 8.416, 7.186], [5.303, 1.534, 5.13], [3.381, 3.003, 5.977], [5.571, 2.79, 7.556], [1.128, 8.597, 5.317], [3.617, 1.701, 13.447], [5.718, 0.02, 5.577], [2.946, 6.941, 5.226], [6.592, 0.376, 18.977], [10.264, 1.012, 20.78], [6.995, 8.919, 23.145], [5.889, 7.618, 19.997], [10.771, 2.927, 20.251], [6.992, 3.672, 23.146], [8.795, 4.944, 21.254], [8.745, 3.346, 24.957], [8.745, 8.598, 24.958], [5.243, 4.787, 23.44], [5.296, 10.104, 21.209], [8.394, 2.218, 20.382], [10.38, 6.688, 20.837], [10.494, 8.921, 23.142], [1.751, 0.904, 24.905], [8.743, 10.035, 23.432], [9.092, 3.814, 19.399], [3.721, 1.133, 20.864], [1.76, 3.876, 19.25], [10.497, 0.946, 22.951], [5.245, 0.904, 24.904], [3.491, 3.674, 23.147], [2.794, 1.879, 16.641], [3.088, 5.446, 18.953], [5.245, 10.034, 23.433], [3.512, 8.017, 18.289], [1.742, 3.344, 24.965], [10.699, 7.844, 18.93], [5.795, 3.104, 13.809], [6.994, 6.197, 22.955], [3.493, 7.45, 24.537], [8.643, 7.52, 20.866], [3.493, 2.197, 24.532], [5.242, 9.224, 19.117], [10.494, 2.2, 24.533], [8.325, 7.068, 17.526], [7.337, 1.432, 17.44], [1.739, 8.597, 24.959], [1.744, 4.785, 23.44], [1.681, 9.245, 19.591], [2.935, 2.457, 19.713], [3.496, 0.95, 22.945], [5.315, 5.892, 17.659], [6.911, 1.023, 20.909], [5.24, 3.344, 24.961], [10.106, 3.172, 16.143], [1.384, 5.11, 14.141], [10.497, 3.669, 23.146], [8.737, 0.907, 24.902], [5.134, 5.245, 21.269], [1.75, 6.157, 24.909], [1.743, 10.037, 23.432], [1.502, 9.769, 14.326], [3.498, 6.2, 22.952], [3.492, 8.925, 23.15], [10.493, 6.196, 22.955], [8.746, 6.156, 24.91], [4.674, 7.524, 15.388], [7.101, 6.285, 20.801], [6.992, 0.947, 22.946], [5.245, 8.594, 24.958], [6.995, 7.448, 24.537], [2.022, 5.051, 21.227], [3.492, 10.243, 19.35], [10.494, 7.452, 24.534], [1.586, 7.808, 21.02], [5.363, 2.212, 21.03], [6.992, 2.199, 24.53], [8.746, 4.786, 23.437], [5.244, 6.154, 24.914], [10.774, 0.023, 19.19], [7.37, 5.116, 19.114], [6.978, 4.972, 17.191], [10.11, 6.694, 17.301], [0.227, 1.093, 15.724], [1.312, 3.131, 14.659], [3.518, 6.255, 20.804], [10.336, 5.218, 15.296], [10.137, 8.659, 16.309], [5.556, 9.566, 15.28], [4.391, 9.061, 13.306], [3.83, 10.192, 15.741], [4.26, 6.37, 11.157], [1.476, 6.838, 16.749], [7.081, 0.819, 13.52], [6.438, 3.231, 17.637], [2.26, 1.211, 15.03], [3.561, 6.517, 16.941], [0.975, 3.652, 17.475], [6.054, 1.319, 15.766], [8.16, 2.742, 15.196], [5.905, 9.157, 17.229], [3.128, 5.251, 15.507], [9.009, 4.597, 17.339], [8.698, -0.125, 21.365], [6.235, 8.044, 11.807], [9.085, 2.237, 17.823], [8.281, 0.054, 16.239], [10.527, 5.373, 19.285], [1.71, 0.031, 21.287], [9.525, 9.816, 14.922], [4.782, 7.207, 13.043]]}, "run_times": ["melt and quench of 2 cells with the learned potential PET-MAD, 64 runs (174 atoms): 2,227 to 6,177 s each on 4 vCPUs (AMD EPYC, Intel Xeon).", "r²SCAN relaxation, 127 runs (174 atoms): 573 to 6,241 s each on 16 vCPUs (AMD EPYC, Intel Xeon).", "HSE06 single point, 4 runs (174 atoms): 844 to 1,177 s each on 16 vCPUs (AMD EPYC)."]}